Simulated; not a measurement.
{"formula": "Ge2SeS3", "space_group": "Cm", "property": "spin–orbit splittings at the band edges", "method": {"name": "r²SCAN with spin–orbit coupling", "program": "dft", "known_error": "In our tests on 11 semiconductors with no atom heavier than tellurium, r²SCAN's split-off energies were typically 5% under the measured ones (in Carrier and Wei, arXiv:cond-mat/0403409), while its gaps are usually too narrow, and its spin splittings have had only one test against measurement (Sakano et al., arXiv:1205.3005)."}, "notes": ["The bands, and so the gap, were made self-consistent with spin–orbit coupling, with no atom moved.", "Coordinates of k are in the reciprocal axes of the conventional cell.", "The remaining notes are on the crystal's structure and ground state.", "The gap in r²SCAN+rVV10 is typically 20 to 30% too narrow, by our tests."], "structure": {"cell": {"a": 10.683, "b": 5.924, "c": 6.086, "beta": 123.7}, "sites": [["Ge", "4b", 0, 0.2481, 0], ["Se", "2a", 0.367, 0, 0.6423], ["S", "2a", 0.1326, 0, 0.9322], ["S", "2a", 0.6236, 0, 0.3258], ["S", "2a", 0.8732, 0, 0.0812]], "relaxed_in": "r²SCAN+rVV10", "starting_structure": "a calculated one from the Open Quantum Materials Database"}, "values": {"r²SCAN_gap_without_the_coupling_eV": 1.89, "r²SCAN_gap_with_the_coupling_eV": 1.89, "valence_top_at": "near k = (0.63, 0, −0.64)", "conduction_bottom_at": "zone-boundary point k = (1, 0, 0)", "valence_spin_splitting_meV": 5, "conduction_spin_splitting_meV": 0, "conduction_spin_splitting_coefficient_α_eV_Å": "under 0.05"}, "ground_state": {"method": "r²SCAN+rVV10", "program": "dft", "energy_above_hull_meV_per_atom": 42, "magnetic_order": "none"}, "notes_on_the_results": {"notes": ["Without the coupling, neither edge is a threefold level that lies clear of the other bands, so no split-off energy is given.", "Spins at the valence edge: the band's two branches lie 4.5 meV apart. The edge is a valley away from the k-points at which time reversal makes them meet, so it has no Rashba coefficient.", "Spins at the conduction edge: the band's two branches lie within 1 meV of each other. Near the zone-boundary point k = (1, 0, 0) they have no splitting that is linear in k, or one with a coefficient under 0.05 eV Å."]}, "run_times": {"this_property": ["r²SCAN single point, 2 runs (6 atoms): 5 s (60 k-points) and 12 s (240 k-points) on 4 vCPUs (AMD EPYC).", "r²SCAN single point with band energies, 3 runs (6 atoms, 60 k-points): from 7 s (bands at 10 k-points) to 16 s (bands at 117 k-points) on 4 vCPUs (AMD EPYC), summing to 31 s.", "r²SCAN+SOC single point with band energies (6 atoms, 60 k-points, with a search for the band edges): 35 s on 16 vCPUs (AMD EPYC).", "Together these used 13 vCPU-minutes."]}}